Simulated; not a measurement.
{"formula": "ZrPtAuZn", "space_group": "F-43m", "property": "relaxed structure and formation energy", "method": {"name": "r²SCAN", "program": "dft", "known_error": "On alloys and other crystals with few anions or none in our tests, it missed measured formation enthalpies by 0.05 eV per atom and volumes by 1.5% on average. Its competing phases and elements may have used any of our builds. Put on one zero, their energies agreed within 0.13 meV per atom in nine of ten, but about one magnetic run in fifty ended in another state."}, "notes": ["A learned potential took the relaxation's first steps, and DFT finished it. No distortion of lower symmetry was looked for, except any that an order of spins or orbitals brings, so the crystal may be unstable against one.", "The values with spin–orbit coupling rest on a further run, with no atom moved. All the others leave it out.", "The hull is built from a list of measured and predicted phases of these elements, in the same method. Most of those were relaxed by a learned potential and then loosely by DFT, which in a few left the potential's cell as it was.", "In our tests the cohesive energies of 22 transition metals missed by 0.4 eV per atom on average, and a compound carries its elements' errors in proportion.", "The states at the Fermi level are averaged over about 0.1 eV.", "The formation energy is relative to ω-Zr (lower in r²SCAN than its usual form), fcc Pt, fcc Au and hcp Zn.", "Our list of phases has no other structure of this formula, so none was compared."], "structure": {"cell": {"a": 6.502}, "sites": [["Zr", "4a", 0, 0, 0], ["Pt", "4c", 0.25, 0.25, 0.25], ["Au", "4d", 0.75, 0.75, 0.75], ["Zn", "4b", 0.5, 0.5, 0.5]], "relaxed_in": "r²SCAN", "before_relaxation": {"source": "a calculated one from the Open Quantum Materials Database", "space_group": "F-43m", "cell": {"a": 6.557}, "sites": [["Zr", "4a", 0, 0, 0], ["Pt", "4c", 0.25, 0.25, 0.25], ["Au", "4d", 0.75, 0.75, 0.75], ["Zn", "4b", 0.5, 0.5, 0.5]]}}, "values": {"formation_energy_eV_per_atom": -0.687, "energy_above_hull_meV_per_atom": 81, "cohesive_energy_eV_per_atom": 4.75, "band_gap_eV": 0.0, "states_at_fermi_level_per_eV_per_atom": 0.5, "unenhanced_sommerfeld_coefficient_mJ_per_K2_per_mol_of_atoms": 1.18, "density_g_per_cm3": 13.26, "volume_Å3_per_atom": 17.18, "magnetic_order": "none", "formation_energy_with_spin_orbit_eV_per_atom": -0.684, "band_gap_with_spin_orbit_eV": 0.0, "states_at_fermi_level_with_spin_orbit_per_eV_per_atom": 0.51, "dimensions_of_bonding": 3, "is_polar": false, "nearest_neighbours_Å": {"Pt–Zn": 2.82, "Zr–Au": 2.82, "Zr–Pt": 2.82}, "neighbours": {"Zr": "4 Pt at 2.82 Å, 4 Au at 2.82 Å and 6 Zn at 3.25 Å", "Pt": "4 Zn at 2.82 Å, 4 Zr at 2.82 Å and 6 Au at 3.25 Å", "Au": "4 Zr at 2.82 Å, 4 Zn at 2.82 Å and 6 Pt at 3.25 Å", "Zn": "4 Pt at 2.82 Å, 4 Au at 2.82 Å and 6 Zr at 3.25 Å"}, "lowest_mixture_of_other_formulas": [{"formula": "ZrPtAu", "space_group": "Cmcm", "share_of_atoms": 0.312, "formation_energy_eV_per_atom": -0.975, "structure_is_from": "Alexandria"}, {"formula": "PtZn3", "space_group": "I4/mmm", "share_of_atoms": 0.25, "formation_energy_eV_per_atom": -0.441, "structure_is_from": "the Materials Project"}, {"formula": "Zr2PtAu3", "space_group": "P4mm", "share_of_atoms": 0.25, "formation_energy_eV_per_atom": -0.811, "structure_is_from": "OQMD"}, {"formula": "Zr3Pt2AuZn3", "space_group": "P-62m", "share_of_atoms": 0.188, "formation_energy_eV_per_atom": -0.802, "structure_is_from": "OQMD"}], "energy_above_that_mixture_meV_per_atom": 81}, "notes_on_the_results": {"notes": ["No lower state came from starting with parallel or opposed spins."]}, "run_times": {"relaxation_and_ground_state": ["The learned potential PET-MAD, first guess at the structure, which DFT may not use (4 atoms): 19 s on 4 vCPUs (AMD EPYC).", "r²SCAN single point, 7 runs: from 5 s (4 atoms, 8×8×8 k-mesh, light settings) to 15 s (8 atoms, 256 k-points, spin-polarised, light settings) on 4 vCPUs (AMD EPYC), summing to 59 s.", "r²SCAN relaxation, 2 runs (4 atoms, 4 steps): 8 s (8×8×8 k-mesh) and 21 s (15×15×15 k-mesh) on 4 vCPUs (AMD EPYC).", "r²SCAN single point with band energies (4 atoms, 9×9×9 k-mesh, bands at 108 k-points): 7 s on 4 vCPUs (AMD EPYC).", "r²SCAN single point with density of states (4 atoms, 2,000 k-points): 11 s on 4 vCPUs (AMD EPYC).", "r²SCAN+SOC single point with density of states (4 atoms, 2,000 k-points): 13 s on 16 vCPUs (AMD EPYC).", "Together these used 12 vCPU-minutes."]}}